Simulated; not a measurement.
{"formula": "PdF5", "space_group": "C2/c", "property": "relaxed structure and formation energy", "method": {"name": "r²SCAN+rVV10", "program": "dft", "known_error": "On crystals of molecules or chains in our tests, it missed measured formation enthalpies by 0.07 eV per atom and volumes by 3% on average; but in 131 F-rich crystals, r²SCAN+rVV10, mostly without a U, made every volume smaller than the measured one, by 6% on average. Its competing phases and elements may have used any of our builds. Put on one zero, their energies agreed within 0.13 meV per atom in nine of ten, but about one magnetic run in fifty ended in another state."}, "notes": ["The hull is built from a list of measured and predicted phases of these elements, in the same method. Most of those were relaxed by a learned potential and then loosely by DFT, which in a few left the potential's cell as it was.", "In our tests the cohesive energies of 22 transition metals missed by 0.4 eV per atom on average, and a compound carries its elements' errors in proportion.", "A label such as F1 counts that element's sites, in the structure's order.", "The formation energy is relative to fcc Pd (ferromagnetic in r²SCAN+rVV10, unlike the real metal; the moments lower that metal by about 10 meV per Pd atom) and F₂ molecules.", "Our list of phases has no other structure of this formula, so none was compared.", "Without a U, the gap in r²SCAN+rVV10 of a compound with moments on an open d shell can be several times too narrow.", "r²SCAN+rVV10 can choose the wrong magnetic order, or give one to a crystal that really has none."], "structure": {"cell": {"a": 9.327, "b": 4.782, "c": 7.022, "beta": 112.01}, "sites": [["Pd", "4a", 0, 0, 0], ["F", "4e", 0, 0.1798, 0.25], ["F", "8f", 0.0941, 0.319, 0.9497], ["F", "8f", 0.1934, 0.1514, 0.6448]], "relaxed_in": "r²SCAN+rVV10", "before_relaxation": {"source": "a calculated one from the Alexandria database", "space_group": "C2/c", "cell": {"a": 9.858, "b": 5.241, "c": 7.172, "beta": 111.01}, "sites": [["Pd", "4a", 0, 0, 0], ["F", "4e", 0, 0.1669, 0.25], ["F", "8f", 0.0878, 0.3019, 0.9488], ["F", "8f", 0.1872, 0.1389, 0.6375]]}}, "values": {"formation_energy_eV_per_atom": -1.139, "energy_above_hull_meV_per_atom": 34, "cohesive_energy_eV_per_atom": 2.62, "band_gap_eV": 0.18, "gap_is_direct": false, "least_direct_gap_eV": 0.21, "density_g_per_cm3": 4.61, "volume_Å3_per_atom": 12.1, "magnetic_order": "ferromagnetic", "kind_of_order_is_decided_in_this_method": true, "net_moment_μB_per_formula_unit": 1.0, "dimensions_of_bonding": 1, "is_polar": false, "nearest_neighbours_Å": {"Pd–F": 1.85}, "neighbours": {"Pd": "6 F (2 at 1.85, 2 at 1.86 and 2 at 1.95 Å) [PdF₆ octahedron]", "F1": "2 Pd at 1.95 Å (128° apart)", "F2": "1 Pd at 1.86 Å", "F3": "1 Pd at 1.85 Å"}, "shortest_distances_of_other_pairs_Å": {"Pd–Pd": 3.51}, "lowest_mixture_of_other_formulas": [{"formula": "PdF4", "space_group": "I4_1md", "share_of_atoms": 0.833, "formation_energy_eV_per_atom": -1.389, "structure_is_from": "the Materials Project"}, {"formula": "F2", "space_group": "Cmce", "share_of_atoms": 0.167, "formation_energy_eV_per_atom": -0.092, "structure_is_from": "the Materials Project"}], "energy_above_that_mixture_meV_per_atom": 34}, "notes_on_the_results": {"notes": ["DFT reaches this structure both by itself and after a learned potential has taken the relaxation's first steps. No distortion of lower symmetry was looked for, except any that an order of spins or orbitals brings, so the crystal may be unstable against one.", "Through its 6 F, Pd shares corners with 2 Pd (Pd–F–Pd 128°).", "The strongest bonds, judged by their lengths, form chains, and the shortest contact between those is F–F at 2.74 Å.", "The relaxed crystal is itself among the listed phases, one from Alexandria.", "The band gap is indirect, from a point near k = (0.62, 0.45, 0) to a point near k = (0.34, 0.29, −0.47). Both edges of the gap belong to the minority spin. The least direct gap within one spin lies at a point near k = (0.47, 0.48, 0.18). Here k is in the reciprocal axes of the conventional cell."]}, "run_times": {"relaxation_and_ground_state": ["The learned potential PET-MAD, first guess at the structure, which DFT may not use (12 atoms): 14 s on 4 vCPUs (Intel Xeon).", "r²SCAN+rVV10 single point, 5 runs (12 atoms): from 9 s (98 k-points, light settings) to 15 s (72 k-points, spin-polarised) on 4 vCPUs (AMD EPYC), summing to 63 s.", "r²SCAN+rVV10 single point, 19 runs (spin-polarised): from 4 s (12 atoms, 108 k-points, light settings) to 17 s (24 atoms, 60 k-points, light settings) on 16 vCPUs (AMD EPYC), summing to 2.9 min.", "r²SCAN+rVV10 relaxation, 9 runs (spin-polarised): from 9 s (12 atoms, 72 k-points, 2 steps) to 42 s (24 atoms, 160 k-points, 4 steps) on 16 vCPUs (AMD EPYC), summing to 2.9 min.", "r²SCAN+rVV10 single point with band energies, 3 runs (12 atoms, 320 k-points, spin-polarised): from 13 s (bands at 25 k-points) to 22 s (bands at 255 k-points) on 16 vCPUs (AMD EPYC), summing to 49 s.", "Together these used 1.9 vCPU-hours."]}}